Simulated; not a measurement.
{"formula": "Sr2AgAu6Si", "space_group": "C2/m", "property": "relaxed structure and formation energy", "method": {"name": "r²SCAN", "program": "dft", "known_error": "On alloys and other crystals with few anions or none in our tests, it missed measured formation enthalpies by 0.05 eV per atom and volumes by 1.5% on average. Its competing phases and elements may have used any of our builds. Put on one zero, their energies agreed within 0.13 meV per atom in nine of ten, but about one magnetic run in fifty ended in another state."}, "notes": ["A learned potential took the relaxation's first steps, and DFT finished it. No distortion of lower symmetry was looked for, except any that an order of spins or orbitals brings, so the crystal may be unstable against one.", "The values with spin–orbit coupling rest on a further run, with no atom moved. All the others leave it out.", "The hull is built from a list of measured and predicted phases of these elements, in the same method. Most of those were relaxed by a learned potential and then loosely by DFT, which in a few left the potential's cell as it was.", "In our tests the cohesive energies of 22 transition metals missed by 0.4 eV per atom on average, and a compound carries its elements' errors in proportion.", "The states at the Fermi level are averaged over about 0.1 eV.", "A label such as Au1 counts that element's sites, in the structure's order.", "The formation energy is relative to fcc Sr (ferromagnetic in r²SCAN, unlike the real metal; the moments lower that metal by about 8 meV per Sr atom), fcc Ag, fcc Au and diamond Si.", "Our list of phases has no other structure of this formula, so none was compared."], "structure": {"cell": {"a": 12.174, "b": 5.642, "c": 8.743, "beta": 129.25}, "sites": [["Sr", "4i", 0.2694, 0, 0.8142], ["Ag", "2a", 0, 0, 0], ["Au", "4i", 0.2512, 0, 0.382], ["Au", "8j", 0.006, 0.2472, 0.275], ["Si", "2d", 0, 0.5, 0.5]], "relaxed_in": "r²SCAN", "before_relaxation": {"source": "a calculated one from the Alexandria database", "space_group": "C2/m", "cell": {"a": 12.237, "b": 5.717, "c": 8.799, "beta": 128.97}, "sites": [["Sr", "4i", 0.2715, 0, 0.8131], ["Ag", "2a", 0, 0, 0], ["Au", "4i", 0.2515, 0, 0.3842], ["Au", "8j", 0.0032, 0.247, 0.2733], ["Si", "2d", 0, 0.5, 0.5]]}}, "values": {"formation_energy_eV_per_atom": -0.457, "energy_above_hull_meV_per_atom": 103, "cohesive_energy_eV_per_atom": 3.62, "band_gap_eV": 0.0, "states_at_fermi_level_per_eV_per_atom": 0.36, "unenhanced_sommerfeld_coefficient_mJ_per_K2_per_mol_of_atoms": 0.85, "density_g_per_cm3": 10.66, "volume_Å3_per_atom": 23.25, "magnetic_order": "none", "formation_energy_with_spin_orbit_eV_per_atom": -0.46, "band_gap_with_spin_orbit_eV": 0.0, "states_at_fermi_level_with_spin_orbit_per_eV_per_atom": 0.39, "dimensions_of_bonding": 3, "is_polar": false, "nearest_neighbours_Å": {"Au–Si": 2.47, "Ag–Au": 2.74, "Sr–Au": 3.23}, "neighbours": {"Sr": "9 Au at 3.23 to 3.64 Å and 2 Ag at 3.56 Å", "Ag": "6 Au (4 at 2.74 and 2 at 2.75 Å) and 4 Sr at 3.56 Å", "Au1": "1 Si at 2.51 Å, 1 Ag at 2.75 Å, 4 Au (2 at 2.86 and 2 at 2.92 Å) and 3 Sr (2 at 3.23 and 1 at 3.64 Å) [2 more Au at 3.51 Å]", "Au2": "1 Si at 2.47 Å, 1 Ag at 2.74 Å, 4 Au at 2.79 to 2.92 Å and 3 Sr (1 at 3.24, 1 at 3.45 and 1 at 3.58 Å)", "Si": "6 Au (4 at 2.47 and 2 at 2.51 Å)"}, "shortest_distances_of_other_pairs_Å": {"Sr–Si": 3.85}, "lowest_mixture_of_other_formulas": [{"formula": "SrAu3Si", "space_group": "P4/nmm", "share_of_atoms": 0.5, "formation_energy_eV_per_atom": -0.606, "structure_is_by_analogy": true}, {"formula": "SrAu2", "space_group": "Imma", "share_of_atoms": 0.233, "formation_energy_eV_per_atom": -0.793, "structure_is_from": "the Materials Project"}, {"formula": "Ag3Au", "space_group": "Pm-3m", "share_of_atoms": 0.133, "formation_energy_eV_per_atom": -0.059, "structure_is_from": "the Materials Project"}, {"formula": "SrAu5", "space_group": "P6/mmm", "share_of_atoms": 0.133, "formation_energy_eV_per_atom": -0.482, "structure_is_from": "the Materials Project"}], "energy_above_that_mixture_meV_per_atom": 103}, "notes_on_the_results": {"notes": ["No lower state came from starting with parallel spins."]}, "run_times": {"relaxation_and_ground_state": ["The learned potential PET-MAD, first guess at the structure, which DFT may not use (10 atoms): 8 s on 4 vCPUs (AMD EPYC).", "r²SCAN single point, 2 runs (10 atoms): 18 s (45 k-points, spin-polarised) and 19 s (160 k-points, light settings) on 4 vCPUs (Intel Xeon).", "r²SCAN single point, 3 runs (10 atoms): from 11 s (160 k-points, spin-polarised, light settings) to 20 s (384 k-points) on 16 vCPUs (Intel Xeon), summing to 43 s.", "r²SCAN relaxation (10 atoms, 180 k-points, 5 steps): 20 s on 16 vCPUs (Intel Xeon).", "r²SCAN single point with band energies (10 atoms, 240 k-points, bands at 258 k-points): 26 s on 16 vCPUs (Intel Xeon).", "r²SCAN single point with density of states (10 atoms, 75 k-points, 600-point k-mesh for the density of states): 21 s on 16 vCPUs (Intel Xeon).", "r²SCAN+SOC single point with density of states (10 atoms, 75 k-points, 600-point k-mesh for the density of states): 66 s on 16 vCPUs (Intel Xeon).", "Together these used 50 vCPU-minutes."]}}